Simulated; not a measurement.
{"formula": "Ba2SrAs4", "space_group": "Fdd2", "property": "surface energy and band edges", "of": {"face": "(1 0 0)", "termination": "As, with As at 0.19 Å and Ba2Sr at 1.45 Å beneath it as cut"}, "method": {"name": "r²SCAN+rVV10 on a slab, with HSE06 for the band edges that are marked so", "program": "dft", "known_error": "In our tests on ten faces, ionisation energies were on average 0.4 eV off in HSE06 and 0.8 in r²SCAN, and up to 1.1 and 1.7 too low (MgO), and seven faces' affinities 0.3 and 0.4 eV off on average, and up to 0.9 and 1.2; the surface energy is untested."}, "notes": ["The band edges are the crystal's own, and leave out the face's states in the gap.", "The cut breaks 10.5 Ba–As (3.32 to 3.42 Å), 3.5 As–As (2.47 Å) and 3.5 Sr–As (3.14 Å) bonds per nm², for the two new faces together.", "The slab is bare and stoichiometric. A learned potential (PET-OMat) chose its cut and starting positions, from which r²SCAN+rVV10 relaxed it, with its middle held. A reconstruction may have been missed."], "caution": "Some of these results are doubtful; see the notes after them.", "structure": {"cell": {"a": 15.409, "b": 18.753, "c": 6.078}, "sites": [["Ba", "16b", -0.0008, 0.168, 0], ["Sr", "8a", 0, 0, 0.5172], ["As", "16b", 0.0819, 0, 0.0145], ["As", "16b", 0.0943, 0.3287, 0.9967]], "relaxed_in": "r²SCAN+rVV10", "starting_structure": "a calculated one, made by putting other elements into a structure from the Materials Project or the Crystallography Open Database and relaxing it with the learned potential PET-OMat", "slab": {"atoms": 42, "thickness_A": 23.1, "surface_cell": {"a": 6.08, "b": 9.86, "gamma": 108.0}}}, "values": {"surface_energy_J_per_m2": 0.63, "ionisation_energy_eV": 3.38, "electron_affinity_eV": 2.59, "ionisation_energy_hse06_eV": 3.56, "electron_affinity_hse06_eV": 2.38, "gap_at_face_eV": 0.42, "filled_surface_states_above_valence_top_eV": 0.37, "tensile_surface_stress_averaged_over_directions_N_per_m": -0.9, "outer_atoms_move_out_from_slab_middle_A": {"As": -2.19}}, "ground_state": {"method": "r²SCAN+rVV10", "program": "dft", "energy_above_hull_meV_per_atom": 7, "magnetic_order": "none"}, "notes_on_the_results": {"notes": ["Relaxing forms new As–As bonds of 2.40 Å in place of severed ones.", "It moves As atoms by up to 2.3 Å, so the values are of a face that has rearranged, and may no longer end as it was cut.", "The remaining notes are on the crystal's structure and ground state.", "At its size, the gap in r²SCAN+rVV10 is typically 20 to 40% too narrow, by our tests, and can be under half the real one."]}, "run_times": {"this_property": ["The learned potential PET-OMat, first guess at the structure, which DFT may not use (14 atoms): 7 s on 4 vCPUs (Intel Xeon).", "The learned potential PET-OMat, screening and relaxations of candidate slabs, 3 runs (at most 128 atoms): from 38 s (1 face) to 4.8 min (15 faces) on 16 vCPUs (AMD EPYC), summing to 7.3 min.", "r²SCAN+rVV10 relaxation in a fixed cell, 2 runs (28 atoms, 12 k-points, cell with vacuum): 2.0 min (5 steps) and 2.9 min (6 steps) on 4 vCPUs (Intel Xeon).", "r²SCAN+rVV10 relaxation in a fixed cell, 5 runs (cell with vacuum): from 67 s (42 atoms, 12 k-points, 4 steps) to 5.6 min (84 atoms, 10 k-points, 6 steps) on 16 vCPUs (Intel Xeon), summing to 13 min.", "r²SCAN+rVV10 single point, 11 runs: from 15 s (28 atoms, 15 k-points, cell with vacuum) to 4.6 min (84 atoms, 21 k-points, cell with vacuum) on 16 vCPUs, summing to 24 min.", "r²SCAN+rVV10 single point, 5 runs: from 24 s (14 atoms, 75 k-points) to 78 s (28 atoms, 20 k-points, cell with vacuum) on 4 vCPUs, summing to 4.6 min.", "r²SCAN+rVV10 single point with band energies, 2 runs (42 atoms, cell with vacuum): 2.3 min (15 k-points, bands at 17 k-points) and 4.4 min (20 k-points, bands at 20 k-points) on 16 vCPUs (Intel Xeon).", "r²SCAN+rVV10 single point with band energies, 2 runs (14 atoms, bands at 1 k-point): 23 s (45 k-points) and 31 s (75 k-points) on 4 vCPUs (Intel Xeon).", "HSE06 single point with band energies (14 atoms, 45 k-points, bands at 2 k-points): 89 s on 16 vCPUs (Intel Xeon).", "HSE06 single point, 3 runs (6 k-points, cell with vacuum): from 96 s (28 atoms) to 13 min (56 atoms) on 16 vCPUs (Intel Xeon), summing to 17 min.", "Together these used 19 vCPU-hours.", "These runs were for 4 cuts of its faces together."]}}